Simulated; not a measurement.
{"material": "amorphous B₂Hf₂O₇ on GaP", "family": "amorphous insulators on silicon, germanium and other cubic channels", "design": {"channel": "GaP", "host": "Hf", "guest": "B", "share": 0.5, "nitrogen": 0}, "what": "one cell of amorphous B₂Hf₂O₇", "formula": "Hf20B20O70", "method": "Quenched from the melt with the learned potential PET-MAD, which also gave the vibrations, and relaxed with its cell in r²SCAN (our DFT code). The gap with vibrations is from one snapshot, so its difference from the gap at rest is noisy. A gap is at Γ. It passes over one filled level for every 20 anions, and up to as many empty ones that are spread over fewer than ten atoms. The optical permittivity is from r²SCAN in VASP.", "check_against_measurements": {"summary": "This method failed its check, against internal photoemission from one group on 12 channels and photoemission from seven groups on silicon. Between channels, a change in the insulator's conduction edge over the channel's valence edge was 0.68 eV off (root mean square), where 0.5 was allowed and predicting no change gives 0.70. A change of insulator was 0.69 eV off for electrons, against 0.64, and 0.87 for holes, against 0.92. Without silica, both were about twice as far off as predicting no change. Against internal photoemission, the conduction edges of insulators other than silica lay 0.5 eV too low on silicon, on average, and 0.5 eV too high on germanium. Barriers for holes were 0.7 eV too high on average, and Al₂O₃'s and HfO₂'s on silicon 0.9 to 2.3 eV too high. Nine of the alloy channels weren't compared, SiGe among them. The channel's gap, which the barrier for electrons subtracts, is unchecked, as are the density, the permittivity and the bonds.", "properties": {}}, "caveats": ["By our own rule, a cell is partly crystallised if its cations' strongest Bragg peak is over half a perfect crystal's. Glassy ones have 0.15 to 0.4 of it, and some lie between.", "The hybrid's gaps of these glasses can miss those of real films by about 2 eV either way. Silica's is 9.9 eV against a measured 8.9 (Afanas'ev and Stesmans, 2000)."], "quench_ps": 14.1, "partly_crystallised": false, "density_g_cm3": 5.694, "optical_permittivity_zz": 3.015, "gap_ev": {"r2scan": 5.216, "hse06": 6.394, "dielectric_dependent_pbe0": 7.987, "dielectric_dependent_pbe0_with_vibrations": 7.64}, "cations": {"B": {"anions_around": 3.0, "median_bond_angstrom": 1.369}, "Hf": {"anions_around": 6.2, "median_bond_angstrom": 2.109}}, "largest_force_left_ev_angstrom": 0.035, "structure_from_learned_potential": {"lattice_angstrom": [[11.283, 0.0, 0.0], [0.0, 11.283, 0.0], [0.0, 0.0, 11.283]], "sites_fractional": [["O", 0.5922, 0.6014, 0.819], ["O", 0.7227, 0.6955, 0.0742], ["O", 0.7639, 0.4942, 0.1835], ["O", 0.5925, 0.0402, 0.9924], ["O", 0.3727, 0.0078, 0.5981], ["B", 0.6567, 0.0112, 0.8962], ["O", 0.9506, 0.7297, 0.0239], ["O", 0.1783, 0.912, 0.0617], ["O", 0.1476, 0.9415, 0.8008], ["Hf", 0.3487, 0.8251, 0.9952], ["O", 0.8118, 0.1146, 0.241], ["B", 0.7786, 0.9747, 0.4805], ["O", 0.4893, 0.7708, 0.098], ["O", 0.8227, 0.8198, 0.6721], ["B", 0.8434, 0.325, 0.4106], ["O", 0.2803, 0.7592, 0.6522], ["B", 0.8635, 0.1176, 0.3486], ["Hf", 0.6848, 0.7605, 0.758], ["B", 0.9246, 0.743, 0.9048], ["Hf", 0.2551, 0.6291, 0.5454], ["B", 0.7093, 0.7817, 0.3864], ["O", 0.9621, 0.2245, 0.7622], ["O", 0.7486, 0.309, 0.6602], ["B", 0.2067, 0.8181, 0.3378], ["O", 0.13, 0.3929, 0.2819], ["O", 0.6819, 0.226, 0.1238], ["O", 0.1457, 0.2022, 0.6485], ["O", 0.5786, 0.4796, 0.5939], ["O", 0.1228, 0.0144, 0.4974], ["O", 0.8692, 0.012, 0.4071], ["O", 0.8831, 0.4274, 0.4586], ["B", 0.483, 0.6321, 0.8706], ["O", 0.2709, 0.6935, 0.1087], ["O", 0.4233, 0.5745, 0.4779], ["O", 0.304, 0.8951, 0.3229], ["O", 0.3669, 0.4735, 0.2972], ["Hf", 0.2536, 0.2741, 0.9577], ["Hf", 0.6827, 0.4373, 0.7631], ["Hf", 0.1059, 0.7534, 0.1085], ["O", 0.5386, 0.0279, 0.2566], ["Hf", 0.2486, 0.3709, 0.6698], ["O", 0.5503, 0.4985, 0.124], ["O", 0.7393, 0.6615, 0.3878], ["O", 0.1125, 0.8504, 0.2657], ["O", 0.9658, 0.6686, 0.6266], ["Hf", 0.2652, 0.119, 0.5189], ["O", 0.9937, 0.8111, 0.8332], ["B", 0.0379, 0.1666, 0.6869], ["Hf", 0.6382, 0.6412, 0.2068], ["O", 0.1584, 0.3778, 0.8339], ["O", 0.9912, 0.4965, 0.007], ["O", 0.2894, 0.176, 0.1223], ["O", 0.2856, 0.4029, 0.0928], ["Hf", 0.4071, 0.8647, 0.6962], ["B", 0.465, 0.5157, 0.5813], ["O", 0.6377, 0.8094, 0.2931], ["Hf", 0.8003, 0.1477, 0.6929], ["Hf", 0.9863, 0.3838, 0.877], ["B", 0.0972, 0.4953, 0.2494], ["O", 0.2611, 0.1466, 0.3406], ["O", 0.0704, 0.599, 0.218], ["O", 0.3769, 0.5118, 0.6626], ["Hf", 0.7221, 0.5037, 0.4751], ["Hf", 0.47, 0.8709, 0.2459], ["O", 0.4445, 0.7486, 0.8535], ["Hf", 0.2998, 0.3065, 0.2557], ["O", 0.2237, 0.118, 0.8822], ["O", 0.6561, 0.897, 0.8557], ["O", 0.0721, 0.2597, 0.0078], ["Hf", 0.3808, 0.5512, 0.1158], ["B", 0.0086, 0.1901, 0.0838], ["O", 0.1811, 0.7597, 0.9138], ["O", 0.5763, 0.4977, 0.3536], ["B", 0.4541, 0.5503, 0.3521], ["O", 0.9545, 0.488, 0.7366], ["O", 0.5557, 0.7937, 0.643], ["O", 0.4447, 0.2444, 0.9756], ["B", 0.9277, 0.7856, 0.6279], ["B", 0.2398, 0.008, 0.8479], ["Hf", 0.497, 0.1221, 0.1129], ["B", 0.7941, 0.1818, 0.1427], ["B", 0.1127, 0.8349, 0.8493], ["B", 0.4649, 0.2915, 0.8656], ["O", 0.7801, 0.566, 0.6447], ["O", 0.1588, 0.4936, 0.5835], ["O", 0.7233, 0.3332, 0.3778], ["O", 0.3617, 0.3042, 0.8028], ["B", 0.905, 0.5729, 0.6714], ["O", 0.0036, 0.8628, 0.5723], ["O", 0.9038, 0.2204, 0.4024], ["Hf", 0.2093, 0.0266, 0.1959], ["O", 0.417, 0.5616, 0.9406], ["O", 0.4768, 0.2725, 0.2305], ["O", 0.8294, 0.6801, 0.8655], ["O", 0.3498, 0.9506, 0.8554], ["B", 0.0344, 0.9781, 0.5661], ["O", 0.7227, 0.094, 0.8345], ["O", 0.2102, 0.7196, 0.4033], ["O", 0.0564, 0.1119, 0.1612], ["O", 0.7907, 0.4332, 0.9045], ["Hf", 0.8295, 0.5621, 0.025], ["O", 0.5686, 0.3288, 0.8258], ["O", 0.8859, 0.2098, 0.0697], ["Hf", 0.6295, 0.3686, 0.2218], ["O", 0.4571, 0.6563, 0.2802], ["O", 0.3806, 0.9701, 0.1115], ["O", 0.3225, 0.2857, 0.5342], ["O", 0.7425, 0.86, 0.4673], ["O", 0.9781, 0.0657, 0.6415], ["O", 0.7357, 0.0476, 0.5649]]}, "structure_after_r2scan": {"lattice_angstrom": [[11.486, 0.113, -0.023], [0.113, 10.974, -0.019], [-0.023, -0.019, 11.351]], "sites_fractional": [["O", 0.5938, 0.5993, 0.825], ["O", 0.7229, 0.7021, 0.0854], ["O", 0.7658, 0.49, 0.1853], ["O", 0.5823, 0.0346, 0.9777], ["O", 0.3844, 0.0177, 0.6012], ["B", 0.6388, 0.0096, 0.8769], ["O", 0.945, 0.7408, 0.0252], ["O", 0.1738, 0.9138, 0.0595], ["O", 0.1382, 0.9479, 0.8065], ["Hf", 0.3379, 0.8172, 0.9883], ["O", 0.8213, 0.1072, 0.2279], ["B", 0.784, 0.9784, 0.4753], ["O", 0.4768, 0.7518, 0.0931], ["O", 0.8199, 0.8305, 0.674], ["B", 0.8455, 0.3203, 0.4085], ["O", 0.2942, 0.778, 0.6511], ["B", 0.8705, 0.1124, 0.3355], ["Hf", 0.6826, 0.7551, 0.7444], ["B", 0.9173, 0.7525, 0.9071], ["Hf", 0.2652, 0.6402, 0.5527], ["B", 0.7044, 0.7818, 0.3902], ["O", 0.9687, 0.2202, 0.7699], ["O", 0.7537, 0.3032, 0.669], ["B", 0.2099, 0.8165, 0.3366], ["O", 0.1379, 0.3974, 0.2892], ["O", 0.6919, 0.2252, 0.1143], ["O", 0.1479, 0.2053, 0.6514], ["O", 0.5786, 0.4724, 0.5985], ["O", 0.1335, 0.0056, 0.5046], ["O", 0.872, 0.0067, 0.3986], ["O", 0.8776, 0.4218, 0.4672], ["B", 0.4832, 0.6264, 0.8724], ["O", 0.2626, 0.6887, 0.107], ["O", 0.4275, 0.5739, 0.4808], ["O", 0.3069, 0.8914, 0.3196], ["O", 0.3728, 0.4729, 0.3006], ["Hf", 0.2553, 0.2827, 0.96], ["Hf", 0.6844, 0.4332, 0.7712], ["Hf", 0.1011, 0.7539, 0.1081], ["O", 0.5372, 0.0212, 0.2442], ["Hf", 0.2483, 0.3776, 0.6745], ["O", 0.5554, 0.4941, 0.1289], ["O", 0.736, 0.658, 0.3951], ["O", 0.117, 0.8527, 0.2655], ["O", 0.9548, 0.6677, 0.6291], ["Hf", 0.2679, 0.1207, 0.5203], ["O", 0.9871, 0.8159, 0.8336], ["B", 0.0431, 0.1678, 0.6891], ["Hf", 0.6435, 0.6348, 0.213], ["O", 0.1569, 0.3867, 0.8369], ["O", 0.9902, 0.5052, 0.0069], ["O", 0.2922, 0.1748, 0.1213], ["O", 0.2882, 0.408, 0.0979], ["Hf", 0.4276, 0.8727, 0.6999], ["B", 0.4679, 0.5153, 0.5851], ["O", 0.6324, 0.8082, 0.2979], ["Hf", 0.8104, 0.1393, 0.6984], ["Hf", 0.9884, 0.3849, 0.8804], ["B", 0.0978, 0.4999, 0.2562], ["O", 0.2636, 0.1457, 0.3413], ["O", 0.0609, 0.603, 0.2225], ["O", 0.3809, 0.5161, 0.6654], ["Hf", 0.716, 0.497, 0.4805], ["Hf", 0.4663, 0.8613, 0.24], ["O", 0.4367, 0.7413, 0.85], ["Hf", 0.3051, 0.3079, 0.2566], ["O", 0.2253, 0.1248, 0.8819], ["O", 0.6058, 0.9089, 0.8089], ["O", 0.0781, 0.2664, 0.0122], ["Hf", 0.3891, 0.5565, 0.1201], ["B", 0.0142, 0.1943, 0.0842], ["O", 0.1719, 0.7565, 0.9121], ["O", 0.5771, 0.4901, 0.358], ["B", 0.4581, 0.5479, 0.3571], ["O", 0.9437, 0.4834, 0.738], ["O", 0.5549, 0.7679, 0.6299], ["O", 0.4435, 0.2496, 0.9763], ["B", 0.9226, 0.7892, 0.6293], ["B", 0.234, 0.0101, 0.8478], ["Hf", 0.4886, 0.1142, 0.1039], ["B", 0.8026, 0.1799, 0.1323], ["B", 0.1043, 0.8376, 0.8504], ["B", 0.464, 0.2967, 0.8671], ["O", 0.7712, 0.5713, 0.6517], ["O", 0.1628, 0.512, 0.5984], ["O", 0.7267, 0.3257, 0.3771], ["O", 0.3619, 0.3132, 0.8056], ["B", 0.8958, 0.5725, 0.6743], ["O", 0.0007, 0.861, 0.5718], ["O", 0.9116, 0.2188, 0.3856], ["Hf", 0.2108, 0.0264, 0.1954], ["O", 0.4222, 0.5537, 0.9443], ["O", 0.4798, 0.2662, 0.2256], ["O", 0.8202, 0.6923, 0.871], ["O", 0.3403, 0.9471, 0.8532], ["B", 0.0403, 0.9757, 0.5665], ["O", 0.7282, 0.0781, 0.834], ["O", 0.2139, 0.7172, 0.404], ["O", 0.0604, 0.1178, 0.1656], ["O", 0.7916, 0.4343, 0.9108], ["Hf", 0.8292, 0.5668, 0.0294], ["O", 0.5684, 0.3252, 0.8272], ["O", 0.894, 0.2116, 0.0624], ["Hf", 0.6313, 0.3572, 0.2223], ["O", 0.4619, 0.6568, 0.2847], ["O", 0.3769, 0.9613, 0.1059], ["O", 0.3175, 0.2926, 0.5351], ["O", 0.7394, 0.8646, 0.4671], ["O", 0.984, 0.0689, 0.6365], ["O", 0.7476, 0.0579, 0.5589]]}, "run_times": ["r²SCAN and HSE06 on the channel's crystal in our DFT code (8 atoms): 15 s on 16 vCPUs (AMD EPYC).", "melt, quench and vibrations of the glass with PET-MAD, 6 runs (110 atoms): 899 to 1,088 s each on 4 vCPUs (Intel Xeon).", "r²SCAN relaxation of the glass in our DFT code, 6 runs (110 atoms): 247 to 1,365 s each on 16 vCPUs (AMD EPYC, Intel Xeon).", "levels of the glass in our DFT code, once with HSE06 and twice with dielectric-dependent PBE0, 6 runs (110 atoms): 320 to 625 s each on 16 vCPUs (AMD EPYC, Intel Xeon).", "melt and quench of the insulator on the channel with PET-MAD, 10 runs (232 atoms): 1,276 to 3,307 s each on 16 vCPUs (AMD EPYC).", "r²SCAN relaxation of the stack in our DFT code, 10 runs (232 atoms): 201 to 681 s each on 16 vCPUs (AMD EPYC, Intel Xeon)."]}